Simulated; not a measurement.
{"material": "NbSi₂ on ZnTe(001)", "family": "semiconductors under one contact", "design": {"semiconductor": "ZnTe", "face": "(001)", "contact": "NbSi2"}, "name": "NbSi₂ on ZnTe(001)", "semiconductor": "ZnTe", "semiconductor_face": "(001)", "contact": "NbSi2", "contact_structure": "CrSi₂ type", "contact_space_group": "P6_222", "spin": "none, so any magnetic order is left out", "terminating_element": null, "segregated_element": null, "method": "Periodic cells of alternating semiconductor and contact, each with two interfaces and its own orientation of the contact, which takes the strain. The learned potential PET-MAD chose each cell's endings and arrangement. Our DFT code then relaxed all but the semiconductor's middle in r²SCAN (PAW, 480 eV). A barrier joins r²SCAN's Fermi level to the bulk's HSE06 band edges through the electrostatic potential in that middle, with spin–orbit coupling in the valence edge. It and the interface energy are means of the cell's two interfaces. The interface energy is against the bulk semiconductor and the strained contact, whose strain energy is the learned potential's, at the chemical potentials given, which are in the middle of any range that is left free, and against the pure element for any added atoms. That with no reservoir has each cell at the potentials that favour it least, of those that the two crystals allow. A relaxation has settled once its forces are under 0.12 eV/Å and the next step promises under 0.03 eV, or once they are under 0.35 eV/Å and two steps have gained under 0.03 eV.", "check_against_measurements": {"summary": "The calculated electron barriers were compared with 84 published values, for cleanly laid metals and a few silicides on 16 semiconductors, and their difference between two semiconductors under one contact was 0.42 eV off (root mean square), or 0.38 eV without two partly finished cases. Diamond, SiC, GaN and ZnO were then set aside, as their barriers had been 0.6 to 1.2 eV off in separate checks of changing the contact, and on the other eleven it was 0.30 eV off, against 0.58 eV for predicting none, with barriers that were 0.16 eV too low on average, and nearly 0.4 eV on ZnS, ZnTe and CdTe. The difference between two contacts on one III–V crystal was worse than predicting none, and so was that between two nitrides or other such compounds on Si or Ge. On Ge, counting a later comparison, six of the seven contacts that were calculated under 0.35 eV measure 0.49 to 0.60. The ordered alloys, InAs, GaSb, AlSb, AlP, BP, BAs, BeTe, CdSe, the polar faces of CdS, compound contacts on any of these but Si and Ge, hole barriers, interface energies and the effect of changing the face are unchecked.", "properties": {"electron barrier": {"bar": "missed, with an error in a change of 0.42 eV, against a bar of 0.40 and 1.50 for predicting no change, once two partly finished cases are counted", "least_change_taken_as_resolved": "0.45 eV"}}, "failed": {"a barrier's change between two contacts on one III–V crystal": "an error in a change of 0.22 eV, against a bar of 0.40 and 0.17 for predicting no change", "a barrier's change between two nitrides or other such compounds on Si or Ge": "an error in a change of 0.36 eV, against a bar of 0.40 and 0.26 for predicting no change"}}, "notes": ["every interface is clean and at 0 K; the search lets the outer 3 to 4 Å of each crystal mix, which for a reactive metal can take up most or all of the contact, as that may be only 11 Å thick", "the search is short and can miss the lowest arrangement, and the barriers have no image lowering or band bending", "the k-mesh is shifted to leave out the zone's centre, so states at a band's very edge aren't sampled; a negative barrier means that the Fermi level lies in the band, and its size is rough", "VASP supplied the band edges' small steps from the k-mesh to the true extrema, and the spin–orbit shift"], "caution": "Some of these results are doubtful; see the notes after them.", "electron_barrier_eV": 1.39, "hole_barrier_eV": 0.57, "hse06_band_gap_eV": 1.96, "interface_energy_J_per_m2": 1.37, "interface_energy_with_no_reservoir_J_per_m2": 2.01, "values_are": "means over the cells", "cells_without_a_result": 0, "barrier_standard_error_eV": 0.3, "barrier_standard_error_is": "from the difference between a cell's two interfaces", "chemical_potentials_against_the_elements_eV": {"Zn": -0.57, "Te": -0.57, "Nb": -0.8, "Si": -0.4}, "cells": [{"contact_face": "(10-11)", "contact_strains_percent": [6.2, -5.7], "area_angstrom2": 112.2, "formula": "Nb36Si59Te55Zn48", "electron_barrier_eV": 1.44, "hole_barrier_eV": 0.52, "interface_energy_J_per_m2": 1.38, "rough_electron_barriers_at_the_semiconductors_upper_and_lower_faces_from_the_field_in_its_middle_eV": [1.56, 1.32], "k_mesh": [4, 2, 1], "largest_force_eV_per_angstrom": 0.076, "relaxation_settled": true, "thickest_mixed_layer_angstrom": 0.0, "contact_atoms": 95, "contact_atoms_over_3.6_angstrom_from_the_semiconductors": 56, "structure_from_the_learned_potential": {"lattice_angstrom": [[-8.647, 0.0, 0.0], [-4.324, -12.971, 0.0], [-3.365, 2.617, 39.456]], "species": ["Si", "Si", "Si", "Si", "Si", "Si", "Si", "Si", "Si", "Si", "Si", "Si", "Si", "Si", "Si", "Nb", "Nb", "Nb", "Nb", "Nb", "Nb", "Si", "Si", "Si", "Nb", "Nb", "Nb", "Te", "Te", "Te", "Zn", "Te", "Te", "Te", "Zn", "Zn", "Zn", "Zn", "Zn", "Te", "Te", "Te", "Te", "Te", "Te", "Zn", "Zn", "Zn", "Zn", "Zn", "Zn", "Te", "Te", "Te", "Te", "Te", "Te", "Zn", "Zn", "Zn", "Zn", "Zn", "Zn", "Te", "Te", "Te", "Te", "Te", "Te", "Zn", "Zn", "Zn", "Zn", "Zn", "Zn", "Te", "Te", "Te", "Te", "Te", "Te", "Zn", "Zn", "Zn", "Zn", "Zn", "Zn", "Te", "Te", "Te", "Te", "Te", "Te", "Zn", "Zn", "Zn", "Zn", "Zn", "Zn", "Te", "Te", "Te", "Te", "Te", "Te", "Zn", "Zn", "Zn", "Zn", "Zn", "Zn", "Te", "Te", "Te", "Te", "Te", "Te", "Zn", "Zn", "Zn", "Zn", "Zn", "Te", "Te", "Te", "Te", "Te", "Te", "Te", "Zn", "Nb", "Si", "Nb", "Nb", "Si", "Nb", "Nb", "Nb", "Nb", "Si", "Nb", "Nb", "Si", "Si", "Si", "Si", "Si", "Si", "Si", "Si", "Si", "Si", "Si", "Si", "Si", "Si", "Si", "Si", "Si", "Nb", "Nb", "Nb", "Nb", "Nb", "Nb", "Nb", "Nb", "Nb", "Si", "Si", "Si", "Si", "Si", "Si", "Si", "Si", "Si", "Si", "Si", "Si", "Si", "Si", "Si", "Si", "Si", "Si", "Nb", "Nb", "Nb", "Nb", "Nb", "Nb", "Nb", "Nb", "Nb", "Si", "Si", "Si"], "cartesian_positions_angstrom": [[-7.191, -0.755, -17.605], [-5.759, -5.07, -17.61], [-4.307, -9.399, -17.592], [-8.367, -4.711, -17.083], [-6.907, -9.042, -17.062], [-1.15, -0.394, -17.056], [-9.494, -9.714, -16.866], [-2.286, -5.383, -16.883], [-3.726, -1.081, -16.847], [-4.269, -6.964, -16.392], [-5.701, -2.643, -16.397], [-11.449, -11.325, -16.328], [-9.484, -7.277, -15.908], [-2.263, -2.983, -15.912], [-8.036, -11.617, -15.864], [-8.378, -2.32, -15.863], [-5.472, -10.973, -15.82], [-6.943, -6.634, -15.84], [-4.246, -4.584, -15.274], [-11.446, -8.92, -15.25], [-5.674, -0.304, -15.2], [-6.781, -4.255, -14.955], [-5.34, -8.56, -14.892], [-12.519, -12.929, -14.802], [-9.344, -4.923, -14.735], [-7.896, -9.209, -14.705], [-2.12, -0.644, -14.701], [-9.963, -10.764, -13.577], [-2.974, -6.42, -13.565], [-4.327, -2.164, -13.353], [-4.19, -9.926, -13.072], [-6.485, -11.191, -13.067], [-9.083, -2.534, -12.994], [-8.057, -6.876, -12.911], [-6.88, -0.847, -12.692], [-2.494, -2.053, -11.304], [-10.407, -6.45, -11.272], [-11.326, -10.632, -11.21], [-6.543, -6.482, -10.778], [-6.664, -0.001, -10.108], [-6.429, -4.07, -10.063], [-6.31, -8.854, -9.945], [-6.63, -12.854, -9.954], [-2.146, -4.276, -9.891], [-10.685, -8.565, -9.786], [-0.162, -0.053, -8.464], [-4.417, -0.023, -8.467], [-8.516, -4.275, -8.436], [-4.399, -4.325, -8.408], [-8.413, -8.671, -8.355], [-4.3, -8.621, -8.31], [-8.624, -6.459, -6.899], [-8.647, -2.153, -6.872], [-4.321, -6.452, -6.849], [-4.347, -2.151, -6.886], [-8.661, -10.846, -6.883], [-4.312, -10.854, -6.884], [-6.486, -10.809, -5.35], [-6.486, -6.486, -5.35], [-10.809, -10.809, -5.35], [-2.162, -6.486, -5.35], [-2.162, -2.162, -5.35], [-6.486, -2.162, -5.35], [-6.486, -8.647, -3.822], [-6.486, -4.324, -3.822], [-10.809, -8.647, -3.822], [-2.162, -4.324, -3.822], [-2.162, 0.0, -3.822], [-6.486, 0.0, -3.822], [-4.324, -12.971, -2.293], [-4.324, -8.647, -2.293], [-8.647, -12.971, -2.293], [-8.647, -8.647, -2.293], [-8.647, -4.324, -2.293], [-4.324, -4.324, -2.293], [-4.324, -10.809, -0.764], [-4.324, -6.486, -0.764], [-8.647, -10.809, -0.764], [-8.647, -6.486, -0.764], [-8.647, -2.162, -0.764], [-4.324, -2.162, -0.764], [-6.486, -2.162, 0.764], [-10.809, -10.809, 0.764], [-2.162, -2.162, 0.764], [-6.486, -10.809, 0.764], [-6.486, -6.486, 0.764], [-2.162, -6.486, 0.764], [-6.486, 0.0, 2.293], [-10.809, -8.647, 2.293], [-2.162, 0.0, 2.293], [-6.486, -8.647, 2.293], [-6.486, -4.324, 2.293], [-2.162, -4.324, 2.293], [-4.324, -4.324, 3.822], [-8.647, -12.971, 3.822], [-8.647, -4.324, 3.822], [-4.324, -12.971, 3.822], [-4.324, -8.647, 3.822], [-8.647, -8.647, 3.822], [-4.324, -2.162, 5.35], [-8.647, -10.809, 5.35], [-8.647, -2.162, 5.35], [-4.324, -10.809, 5.35], [-4.324, -6.486, 5.35], [-8.647, -6.486, 5.35], [-10.83, -6.464, 6.929], [-2.177, -2.08, 6.859], [-6.483, -6.363, 6.882], [-6.472, -2.205, 6.891], [-10.793, -10.909, 6.87], [-6.498, -10.899, 6.844], [-6.17, -0.045, 8.381], [-6.679, -12.964, 8.422], [-6.312, -4.317, 8.478], [-6.502, -8.645, 8.325], [-10.773, -8.698, 8.469], [-2.217, -4.221, 8.502], [-8.58, -0.174, 9.065], [-8.545, -4.155, 9.774], [-4.369, -9.098, 9.756], [-8.561, -8.577, 9.961], [-3.42, -3.793, 10.848], [-8.467, -1.858, 11.265], [-4.142, -11.386, 11.219], [-9.319, -6.343, 11.449], [-8.101, -10.701, 11.569], [-4.089, -1.256, 11.909], [-5.039, -8.141, 12.147], [-6.311, -4.294, 12.257], [-10.375, -12.182, 12.376], [-6.236, -12.362, 13.134], [-3.011, -4.414, 13.166], [-9.024, -3.81, 13.214], [-7.715, -8.134, 13.233], [-10.252, -8.77, 13.437], [-6.473, -1.83, 13.615], [-3.562, -10.32, 13.73], [-4.924, -6.074, 13.916], [-10.112, -6.32, 14.294], [-9.034, -1.321, 14.299], [-2.905, -2.015, 14.339], [-8.732, -10.673, 14.35], [-6.18, -10.018, 14.394], [-7.558, -5.696, 14.409], [-4.898, -3.653, 14.796], [-10.794, -12.378, 14.813], [-3.44, -7.998, 14.88], [-4.641, -12.007, 15.323], [-7.546, -3.349, 15.397], [-6.165, -7.716, 15.434], [-7.272, -12.653, 15.478], [-1.477, -3.997, 15.557], [-8.7, -8.346, 15.594], [-4.858, -1.335, 16.008], [-10.656, -9.994, 16.085], [-3.363, -5.672, 16.113], [-7.305, -10.238, 16.63], [-8.744, -5.903, 16.637], [-1.527, -1.557, 16.585], [-7.514, -0.931, 16.613], [-4.642, -9.573, 16.634], [-6.045, -5.243, 16.618], [-9.212, -11.953, 17.18], [-10.624, -7.635, 17.254], [-3.412, -3.299, 17.217], [-5.774, -12.194, 17.777], [-7.219, -7.888, 17.827], [-8.648, -3.558, 17.798], [-11.796, -11.483, 17.825], [-4.582, -7.162, 17.855], [-6.011, -2.822, 17.8], [-3.43, -0.921, 18.298], [-9.19, -9.596, 18.347], [-1.984, -5.249, 18.34], [-6.034, -0.561, 18.903], [-3.157, -9.216, 18.944], [-4.579, -4.886, 18.929], [-8.619, -1.22, 19.018], [-5.738, -9.875, 19.042], [-7.177, -5.546, 19.032], [-7.662, -11.53, 19.566], [-9.099, -7.207, 19.603], [-1.889, -2.875, 19.564], [-4.342, -11.754, 20.107], [-5.778, -7.434, 20.127], [-7.217, -3.112, 20.088], [-4.564, -2.454, 20.118], [-10.339, -11.112, 20.145], [-3.122, -6.786, 20.149], [-1.895, -0.514, 20.699], [-7.659, -9.169, 20.728], [-9.106, -4.838, 20.726], [-7.157, -0.776, 21.292], [-4.276, -9.424, 21.329], [-5.721, -5.093, 21.311], [-4.504, -0.045, 21.288], [-10.27, -8.704, 21.325], [-3.066, -4.368, 21.302]]}, "structure_relaxed_in_r2scan": {"lattice_angstrom": [[-8.647, 0.0, 0.0], [-4.324, -12.971, 0.0], [-3.3, 2.624, 39.505]], "species": ["Si", "Si", "Si", "Si", "Si", "Si", "Si", "Si", "Si", "Si", "Si", "Si", "Si", "Si", "Si", "Nb", "Nb", "Nb", "Nb", "Nb", "Nb", "Si", "Si", "Si", "Nb", "Nb", "Nb", "Te", "Te", "Te", "Zn", "Te", "Te", "Te", "Zn", "Zn", "Zn", "Zn", "Zn", "Te", "Te", "Te", "Te", "Te", "Te", "Zn", "Zn", "Zn", "Zn", "Zn", "Zn", "Te", "Te", "Te", "Te", "Te", "Te", "Zn", "Zn", "Zn", "Zn", "Zn", "Zn", "Te", "Te", "Te", "Te", "Te", "Te", "Zn", "Zn", "Zn", "Zn", "Zn", "Zn", "Te", "Te", "Te", "Te", "Te", "Te", "Zn", "Zn", "Zn", "Zn", "Zn", "Zn", "Te", "Te", "Te", "Te", "Te", "Te", "Zn", "Zn", "Zn", "Zn", "Zn", "Zn", "Te", "Te", "Te", "Te", "Te", "Te", "Zn", "Zn", "Zn", "Zn", "Zn", "Zn", "Te", "Te", "Te", "Te", "Te", "Te", "Zn", "Zn", "Zn", "Zn", "Zn", "Te", "Te", "Te", "Te", "Te", "Te", "Te", "Zn", "Nb", "Si", "Nb", "Nb", "Si", "Nb", "Nb", "Nb", "Nb", "Si", "Nb", "Nb", "Si", "Si", "Si", "Si", "Si", "Si", "Si", "Si", "Si", "Si", "Si", "Si", "Si", "Si", "Si", "Si", "Si", "Nb", "Nb", "Nb", "Nb", "Nb", "Nb", "Nb", "Nb", "Nb", "Si", "Si", "Si", "Si", "Si", "Si", "Si", "Si", "Si", "Si", "Si", "Si", "Si", "Si", "Si", "Si", "Si", "Si", "Nb", "Nb", "Nb", "Nb", "Nb", "Nb", "Nb", "Nb", "Nb", "Si", "Si", "Si"], "cartesian_positions_angstrom": [[-7.231, -0.736, -17.664], [-5.798, -5.046, -17.677], [-4.343, -9.38, -17.662], [-8.361, -4.709, -17.12], [-6.921, -9.032, -17.1], [-1.168, -0.389, -17.103], [-9.448, -9.672, -16.906], [-2.244, -5.326, -16.924], [-3.684, -1.036, -16.883], [-4.296, -6.926, -16.489], [-5.745, -2.603, -16.512], [-11.485, -11.292, -16.442], [-9.48, -7.233, -15.894], [-2.27, -2.959, -15.896], [-8.032, -11.583, -15.866], [-8.377, -2.278, -15.878], [-5.474, -10.948, -15.872], [-6.926, -6.599, -15.906], [-4.267, -4.568, -15.358], [-11.458, -8.887, -15.356], [-5.685, -0.284, -15.292], [-6.755, -4.212, -14.958], [-5.336, -8.494, -14.919], [-12.507, -12.86, -14.835], [-9.304, -4.861, -14.781], [-7.873, -9.159, -14.738], [-2.091, -0.579, -14.752], [-10.031, -10.716, -13.576], [-3.011, -6.397, -13.661], [-4.34, -2.128, -13.43], [-4.119, -10.188, -13.408], [-6.46, -11.111, -13.054], [-9.105, -2.44, -12.983], [-8.089, -6.806, -12.877], [-6.874, -0.944, -12.74], [-2.508, -2.111, -11.264], [-10.332, -6.486, -11.375], [-10.677, -10.732, -11.007], [-6.605, -6.478, -10.748], [-6.608, -0.123, -10.116], [-6.431, -4.08, -10.026], [-6.386, -8.85, -9.912], [-6.639, -12.878, -9.972], [-2.175, -4.353, -9.908], [-10.759, -8.529, -9.773], [-0.16, -0.057, -8.487], [-4.374, -0.06, -8.419], [-8.539, -4.286, -8.447], [-4.409, -4.362, -8.397], [-8.467, -8.649, -8.332], [-4.384, -8.654, -8.285], [-8.635, -6.451, -6.882], [-8.65, -2.158, -6.885], [-4.325, -6.479, -6.838], [-4.337, -2.187, -6.871], [-8.669, -10.848, -6.881], [-4.312, -10.881, -6.889], [-6.486, -10.809, -5.35], [-6.486, -6.486, -5.35], [-10.809, -10.809, -5.35], [-2.162, -6.486, -5.35], [-2.162, -2.162, -5.35], [-6.486, -2.162, -5.35], [-6.486, -8.647, -3.822], [-6.486, -4.324, -3.822], [-10.809, -8.647, -3.822], [-2.162, -4.324, -3.822], [-2.162, 0.0, -3.822], [-6.486, 0.0, -3.822], [-4.324, -12.971, -2.293], [-4.324, -8.647, -2.293], [-8.647, -12.971, -2.293], [-8.647, -8.647, -2.293], [-8.647, -4.324, -2.293], [-4.324, -4.324, -2.293], [-4.324, -10.809, -0.764], [-4.324, -6.486, -0.764], [-8.647, -10.809, -0.764], [-8.647, -6.486, -0.764], [-8.647, -2.162, -0.764], [-4.324, -2.162, -0.764], [-6.486, -2.162, 0.764], [-10.809, -10.809, 0.764], [-2.162, -2.162, 0.764], [-6.486, -10.809, 0.764], [-6.486, -6.486, 0.764], [-2.162, -6.486, 0.764], [-6.486, 0.0, 2.293], [-10.809, -8.647, 2.293], [-2.162, 0.0, 2.293], [-6.486, -8.647, 2.293], [-6.486, -4.324, 2.293], [-2.162, -4.324, 2.293], [-4.324, -4.324, 3.822], [-8.647, -12.971, 3.822], [-8.647, -4.324, 3.822], [-4.324, -12.971, 3.822], [-4.324, -8.647, 3.822], [-8.647, -8.647, 3.822], [-4.324, -2.162, 5.35], [-8.647, -10.809, 5.35], [-8.647, -2.162, 5.35], [-4.324, -10.809, 5.35], [-4.324, -6.486, 5.35], [-8.647, -6.486, 5.35], [-10.831, -6.488, 6.932], [-2.174, -2.059, 6.852], [-6.482, -6.383, 6.881], [-6.476, -2.212, 6.903], [-10.799, -10.917, 6.869], [-6.498, -10.903, 6.853], [-6.189, -0.046, 8.38], [-6.708, -12.963, 8.426], [-6.265, -4.344, 8.482], [-6.526, -8.648, 8.346], [-10.772, -8.702, 8.469], [-2.209, -4.211, 8.474], [-8.608, -0.191, 9.063], [-8.528, -4.158, 9.695], [-4.365, -9.081, 9.753], [-8.573, -8.506, 10.019], [-3.304, -3.79, 10.874], [-8.413, -1.915, 11.194], [-4.13, -11.392, 11.242], [-9.464, -6.319, 11.441], [-8.143, -10.706, 11.543], [-4.099, -1.236, 11.917], [-5.076, -8.167, 12.171], [-6.379, -4.276, 12.281], [-10.377, -12.164, 12.349], [-6.258, -12.346, 13.174], [-3.046, -4.44, 13.219], [-9.093, -3.767, 13.23], [-7.774, -8.133, 13.25], [-10.312, -8.83, 13.425], [-6.541, -1.805, 13.616], [-3.596, -10.377, 13.802], [-4.97, -6.086, 13.916], [-10.161, -6.371, 14.314], [-9.044, -1.277, 14.238], [-2.927, -2.012, 14.372], [-8.719, -10.724, 14.35], [-6.187, -10.009, 14.384], [-7.613, -5.698, 14.356], [-4.945, -3.612, 14.796], [-10.785, -12.351, 14.88], [-3.47, -8.002, 14.937], [-4.697, -12.036, 15.364], [-7.592, -3.334, 15.398], [-6.197, -7.723, 15.426], [-7.261, -12.665, 15.507], [-1.48, -4.022, 15.572], [-8.705, -8.385, 15.589], [-4.885, -1.327, 16.019], [-10.662, -9.997, 16.082], [-3.384, -5.661, 16.118], [-7.294, -10.26, 16.636], [-8.715, -5.922, 16.623], [-1.498, -1.559, 16.562], [-7.516, -0.931, 16.63], [-4.654, -9.594, 16.625], [-6.032, -5.248, 16.583], [-9.216, -11.949, 17.216], [-10.623, -7.628, 17.254], [-3.405, -3.289, 17.231], [-5.739, -12.193, 17.832], [-7.197, -7.885, 17.846], [-8.626, -3.556, 17.832], [-11.787, -11.484, 17.851], [-4.578, -7.168, 17.861], [-5.997, -2.819, 17.801], [-3.397, -0.914, 18.321], [-9.165, -9.58, 18.361], [-1.96, -5.248, 18.351], [-6.031, -0.55, 18.943], [-3.148, -9.2, 18.957], [-4.563, -4.865, 18.946], [-8.583, -1.213, 19.042], [-5.707, -9.856, 19.055], [-7.131, -5.526, 19.027], [-7.666, -11.526, 19.569], [-9.108, -7.206, 19.59], [-1.903, -2.87, 19.548], [-4.288, -11.745, 20.119], [-5.729, -7.429, 20.13], [-7.166, -3.102, 20.097], [-4.533, -2.447, 20.134], [-10.312, -11.108, 20.156], [-3.101, -6.784, 20.153], [-1.877, -0.483, 20.684], [-7.633, -9.137, 20.714], [-9.079, -4.812, 20.708], [-7.104, -0.771, 21.354], [-4.22, -9.423, 21.382], [-5.66, -5.092, 21.362], [-4.462, -0.049, 21.34], [-10.23, -8.699, 21.351], [-3.023, -4.369, 21.329]]}}, {"contact_face": "(10-11)", "contact_strains_percent": [6.2, -5.7], "area_angstrom2": 112.2, "formula": "Nb36Si62Te48Zn40", "electron_barrier_eV": 1.33, "hole_barrier_eV": 0.63, "interface_energy_J_per_m2": 1.37, "rough_electron_barriers_at_the_semiconductors_upper_and_lower_faces_from_the_field_in_its_middle_eV": [1.92, 0.74], "k_mesh": [4, 2, 1], "largest_force_eV_per_angstrom": 0.109, "relaxation_settled": true, "thickest_mixed_layer_angstrom": 0.0, "contact_atoms": 98, "contact_atoms_over_3.6_angstrom_from_the_semiconductors": 62, "structure_from_the_learned_potential": {"lattice_angstrom": [[-8.647, 0.0, 0.0], [-4.324, -12.971, 0.0], [4.406, 4.741, 36.39]], "species": ["Si", "Si", "Si", "Si", "Si", "Si", "Si", "Si", "Si", "Si", "Si", "Nb", "Nb", "Nb", "Si", "Nb", "Nb", "Nb", "Si", "Si", "Nb", "Nb", "Nb", "Si", "Si", "Si", "Te", "Te", "Te", "Te", "Te", "Te", "Zn", "Zn", "Zn", "Zn", "Zn", "Zn", "Te", "Te", "Te", "Te", "Te", "Te", "Zn", "Zn", "Zn", "Zn", "Zn", "Zn", "Te", "Te", "Te", "Te", "Te", "Te", "Zn", "Zn", "Zn", "Zn", "Zn", "Zn", "Te", "Te", "Te", "Te", "Te", "Te", "Zn", "Zn", "Zn", "Zn", "Zn", "Zn", "Te", "Te", "Te", "Te", "Te", "Te", "Zn", "Zn", "Zn", "Zn", "Zn", "Zn", "Te", "Te", "Te", "Te", "Te", "Te", "Zn", "Zn", "Zn", "Zn", "Zn", "Zn", "Te", "Te", "Te", "Te", "Te", "Te", "Zn", "Zn", "Zn", "Zn", "Te", "Te", "Te", "Te", "Te", "Te", "Si", "Nb", "Nb", "Nb", "Si", "Si", "Nb", "Nb", "Nb", "Nb", "Si", "Nb", "Nb", "Si", "Si", "Si", "Si", "Si", "Si", "Si", "Si", "Si", "Si", "Si", "Si", "Si", "Si", "Si", "Si", "Si", "Nb", "Nb", "Nb", "Nb", "Nb", "Nb", "Nb", "Nb", "Nb", "Si", "Si", "Si", "Si", "Si", "Si", "Si", "Si", "Si", "Si", "Si", "Si", "Si", "Si", "Si", "Si", "Si", "Si", "Nb", "Nb", "Nb", "Nb", "Nb", "Nb", "Nb", "Nb", "Nb", "Si", "Si", "Si", "Si", "Si", "Si"], "cartesian_positions_angstrom": [[-10.911, -11.229, -14.337], [-8.045, -2.528, -14.342], [-9.501, -6.846, -14.339], [-1.94, -1.893, -14.242], [-4.801, -10.529, -14.197], [-3.466, -6.15, -14.21], [-4.489, -2.171, -13.728], [-6.087, -6.525, -13.605], [-7.394, -10.871, -13.541], [-2.007, -4.218, -13.224], [-3.409, -8.492, -13.143], [-8.086, -4.839, -13.13], [-9.512, -9.199, -13.092], [-6.569, -0.634, -13.062], [-4.767, -12.889, -13.051], [-6.003, -8.901, -12.557], [-4.693, -4.499, -12.564], [-3.006, -0.318, -12.513], [-9.317, -11.691, -12.252], [-8.032, -7.259, -12.139], [-9.141, -2.409, -12.003], [-11.836, -10.895, -11.972], [-10.584, -6.545, -11.98], [-4.513, -6.875, -11.689], [-3.078, -2.733, -11.64], [-5.758, -11.233, -11.565], [-6.843, -3.83, -10.75], [-6.838, -0.008, -10.107], [-10.769, -8.773, -10.075], [-1.851, -4.465, -9.892], [-6.443, -8.062, -9.84], [-6.76, -12.75, -9.737], [-4.259, -8.704, -8.464], [-8.655, -8.707, -8.467], [-9.06, -12.842, -8.466], [-8.28, -4.402, -8.466], [-0.163, -0.114, -8.386], [-3.82, -4.319, -8.187], [-8.614, -6.518, -6.91], [-8.627, -2.253, -6.898], [-4.29, -6.514, -6.891], [-4.359, -2.09, -6.972], [-8.689, -10.788, -6.862], [-4.333, -10.848, -6.918], [-6.486, -10.809, -5.35], [-6.486, -6.486, -5.35], [-10.809, -10.809, -5.35], [-2.162, -6.486, -5.35], [-2.162, -2.162, -5.35], [-6.486, -2.162, -5.35], [-6.486, -8.647, -3.822], [-6.486, -4.324, -3.822], [-10.809, -8.647, -3.822], [-2.162, -4.324, -3.822], [-2.162, 0.0, -3.822], [-6.486, 0.0, -3.822], [-4.324, -12.971, -2.293], [-4.324, -8.647, -2.293], [-8.647, -12.971, -2.293], [-8.647, -8.647, -2.293], [-8.647, -4.324, -2.293], [-4.324, -4.324, -2.293], [-4.324, -10.809, -0.764], [-4.324, -6.486, -0.764], [-8.647, -10.809, -0.764], [-8.647, -6.486, -0.764], [-8.647, -2.162, -0.764], [-4.324, -2.162, -0.764], [-6.486, -2.162, 0.764], [-10.809, -10.809, 0.764], [-2.162, -2.162, 0.764], [-6.486, -10.809, 0.764], [-6.486, -6.486, 0.764], [-2.162, -6.486, 0.764], [-6.486, 0.0, 2.293], [-10.809, -8.647, 2.293], [-2.162, 0.0, 2.293], [-6.486, -8.647, 2.293], [-6.486, -4.324, 2.293], [-2.162, -4.324, 2.293], [-4.324, -4.324, 3.822], [-8.647, -12.971, 3.822], [-8.647, -4.324, 3.822], [-4.324, -12.971, 3.822], [-4.324, -8.647, 3.822], [-8.647, -8.647, 3.822], [-4.324, -2.162, 5.35], [-8.647, -10.809, 5.35], [-8.647, -2.162, 5.35], [-4.324, -10.809, 5.35], [-4.324, -6.486, 5.35], [-8.647, -6.486, 5.35], [-10.806, -6.442, 6.906], [-2.167, -2.225, 6.862], [-6.488, -6.378, 6.913], [-6.471, -2.128, 6.909], [-10.812, -10.867, 6.939], [-6.486, -10.868, 6.864], [-2.34, -0.054, 8.339], [-6.595, -8.648, 8.358], [-1.958, -4.328, 8.444], [-6.694, -4.25, 8.464], [-10.574, -12.978, 8.502], [-10.768, -8.631, 8.507], [-8.64, -0.43, 9.172], [-4.317, -4.193, 9.369], [-4.405, -8.69, 9.862], [-8.644, -8.673, 10.302], [-5.444, -6.489, 11.176], [-4.118, -2.157, 11.25], [-6.969, -10.964, 11.272], [-8.907, -1.795, 11.551], [-11.805, -10.573, 11.601], [-10.408, -6.16, 11.698], [-7.955, -8.448, 12.736], [-5.321, -9.075, 12.817], [-3.9, -4.683, 12.842], [-2.443, -0.429, 12.861], [-6.513, -4.064, 13.055], [-9.389, -12.718, 13.08], [-10.472, -8.77, 13.36], [-9.055, -4.396, 13.402], [-7.619, -0.095, 13.429], [-6.34, -6.472, 13.93], [-3.759, -7.092, 13.967], [-4.936, -2.126, 14.006], [-7.803, -10.764, 14.004], [-5.254, -11.421, 14.031], [-2.376, -2.775, 14.055], [-8.993, -6.818, 14.38], [-7.574, -2.462, 14.531], [-10.458, -11.105, 14.528], [-3.773, -9.515, 14.985], [-2.345, -5.196, 15.0], [-0.908, -0.885, 15.015], [-6.371, -8.85, 15.167], [-4.93, -4.533, 15.187], [-3.484, -0.207, 15.198], [-7.514, -4.898, 15.717], [-8.957, -9.201, 15.743], [-6.081, -0.56, 15.763], [-3.492, -2.482, 16.298], [-4.919, -6.813, 16.242], [-6.365, -11.124, 16.285], [-10.903, -7.52, 16.25], [-12.361, -11.857, 16.278], [-9.478, -3.216, 16.291], [-6.094, -2.954, 16.883], [-7.52, -7.272, 16.857], [-8.971, -11.593, 16.883], [-3.423, -4.899, 17.452], [-4.848, -9.212, 17.434], [-1.983, -0.572, 17.456], [-9.404, -5.55, 17.474], [-10.842, -9.849, 17.458], [-7.978, -1.222, 17.486], [-6.089, -5.326, 18.004], [-7.516, -9.631, 18.006], [-4.652, -0.989, 18.021], [-9.45, -7.966, 18.552], [-10.894, -12.296, 18.543], [-8.019, -3.66, 18.566], [-3.39, -7.314, 18.659], [-4.849, -11.64, 18.658], [-1.969, -3.003, 18.67], [-4.566, -3.373, 19.264], [-5.999, -7.694, 19.252], [-7.438, -12.008, 19.265], [-1.969, -5.274, 19.754], [-3.389, -9.584, 19.726], [-0.543, -0.94, 19.75], [-9.408, -10.3, 19.786], [-6.539, -1.668, 19.792], [-7.971, -5.998, 19.802], [-4.576, -5.748, 20.379], [-5.995, -10.056, 20.366], [-3.138, -1.417, 20.365], [-10.544, -7.674, 20.971], [-11.998, -12.0, 20.912], [-9.133, -3.347, 20.963], [-7.876, -8.344, 21.002], [-9.323, -12.646, 20.935], [-6.451, -4.005, 20.975], [-4.551, -8.107, 21.532], [-6.04, -12.409, 21.532], [-3.158, -3.799, 21.53]]}, "structure_relaxed_in_r2scan": {"lattice_angstrom": [[-8.647, 0.0, 0.0], [-4.324, -12.971, 0.0], [4.459, 4.743, 36.418]], "species": ["Si", "Si", "Si", "Si", "Si", "Si", "Si", "Si", "Si", "Si", "Si", "Nb", "Nb", "Nb", "Si", "Nb", "Nb", "Nb", "Si", "Si", "Nb", "Nb", "Nb", "Si", "Si", "Si", "Te", "Te", "Te", "Te", "Te", "Te", "Zn", "Zn", "Zn", "Zn", "Zn", "Zn", "Te", "Te", "Te", "Te", "Te", "Te", "Zn", "Zn", "Zn", "Zn", "Zn", "Zn", "Te", "Te", "Te", "Te", "Te", "Te", "Zn", "Zn", "Zn", "Zn", "Zn", "Zn", "Te", "Te", "Te", "Te", "Te", "Te", "Zn", "Zn", "Zn", "Zn", "Zn", "Zn", "Te", "Te", "Te", "Te", "Te", "Te", "Zn", "Zn", "Zn", "Zn", "Zn", "Zn", "Te", "Te", "Te", "Te", "Te", "Te", "Zn", "Zn", "Zn", "Zn", "Zn", "Zn", "Te", "Te", "Te", "Te", "Te", "Te", "Zn", "Zn", "Zn", "Zn", "Te", "Te", "Te", "Te", "Te", "Te", "Si", "Nb", "Nb", "Nb", "Si", "Si", "Nb", "Nb", "Nb", "Nb", "Si", "Nb", "Nb", "Si", "Si", "Si", "Si", "Si", "Si", "Si", "Si", "Si", "Si", "Si", "Si", "Si", "Si", "Si", "Si", "Si", "Nb", "Nb", "Nb", "Nb", "Nb", "Nb", "Nb", "Nb", "Nb", "Si", "Si", "Si", "Si", "Si", "Si", "Si", "Si", "Si", "Si", "Si", "Si", "Si", "Si", "Si", "Si", "Si", "Si", "Nb", "Nb", "Nb", "Nb", "Nb", "Nb", "Nb", "Nb", "Nb", "Si", "Si", "Si", "Si", "Si", "Si"], "cartesian_positions_angstrom": [[-10.911, -11.292, -14.389], [-8.056, -2.576, -14.362], [-9.516, -6.902, -14.395], [-1.93, -1.917, -14.243], [-4.788, -10.567, -14.218], [-3.439, -6.203, -14.232], [-4.548, -2.218, -13.758], [-6.097, -6.541, -13.612], [-7.426, -10.907, -13.598], [-1.947, -4.222, -13.211], [-3.38, -8.534, -13.141], [-8.072, -4.904, -13.187], [-9.487, -9.256, -13.172], [-6.584, -0.652, -13.098], [-4.774, -12.903, -13.058], [-6.01, -8.947, -12.614], [-4.615, -4.537, -12.587], [-3.028, -0.344, -12.543], [-9.302, -11.707, -12.239], [-8.036, -7.307, -12.171], [-9.109, -2.373, -12.005], [-11.788, -10.914, -12.032], [-10.579, -6.564, -12.025], [-4.535, -6.926, -11.716], [-3.02, -2.73, -11.669], [-5.751, -11.248, -11.578], [-6.861, -3.826, -10.79], [-6.832, -0.032, -10.105], [-10.805, -8.755, -10.052], [-1.91, -4.458, -9.88], [-6.409, -8.071, -9.865], [-6.702, -12.772, -9.733], [-4.238, -8.684, -8.426], [-8.687, -8.658, -8.462], [-9.05, -12.813, -8.501], [-8.269, -4.374, -8.513], [-0.11, -0.099, -8.35], [-3.81, -4.289, -8.116], [-8.611, -6.484, -6.918], [-8.623, -2.259, -6.89], [-4.303, -6.498, -6.87], [-4.357, -2.056, -6.95], [-8.687, -10.77, -6.876], [-4.339, -10.837, -6.895], [-6.486, -10.809, -5.35], [-6.486, -6.486, -5.35], [-10.809, -10.809, -5.35], [-2.162, -6.486, -5.35], [-2.162, -2.162, -5.35], [-6.486, -2.162, -5.35], [-6.486, -8.647, -3.822], [-6.486, -4.324, -3.822], [-10.809, -8.647, -3.822], [-2.162, -4.324, -3.822], [-2.162, 0.0, -3.822], [-6.486, 0.0, -3.822], [-4.324, -12.971, -2.293], [-4.324, -8.647, -2.293], [-8.647, -12.971, -2.293], [-8.647, -8.647, -2.293], [-8.647, -4.324, -2.293], [-4.324, -4.324, -2.293], [-4.324, -10.809, -0.764], [-4.324, -6.486, -0.764], [-8.647, -10.809, -0.764], [-8.647, -6.486, -0.764], [-8.647, -2.162, -0.764], [-4.324, -2.162, -0.764], [-6.486, -2.162, 0.764], [-10.809, -10.809, 0.764], [-2.162, -2.162, 0.764], [-6.486, -10.809, 0.764], [-6.486, -6.486, 0.764], [-2.162, -6.486, 0.764], [-6.486, 0.0, 2.293], [-10.809, -8.647, 2.293], [-2.162, 0.0, 2.293], [-6.486, -8.647, 2.293], [-6.486, -4.324, 2.293], [-2.162, -4.324, 2.293], [-4.324, -4.324, 3.822], [-8.647, -12.971, 3.822], [-8.647, -4.324, 3.822], [-4.324, -12.971, 3.822], [-4.324, -8.647, 3.822], [-8.647, -8.647, 3.822], [-4.324, -2.162, 5.35], [-8.647, -10.809, 5.35], [-8.647, -2.162, 5.35], [-4.324, -10.809, 5.35], [-4.324, -6.486, 5.35], [-8.647, -6.486, 5.35], [-10.805, -6.435, 6.909], [-2.163, -2.23, 6.862], [-6.483, -6.346, 6.89], [-6.475, -2.118, 6.899], [-10.82, -10.885, 6.939], [-6.48, -10.89, 6.861], [-2.355, -0.064, 8.358], [-6.544, -8.632, 8.306], [-1.952, -4.338, 8.453], [-6.728, -4.241, 8.443], [-10.58, -12.98, 8.505], [-10.729, -8.646, 8.528], [-8.646, -0.419, 9.194], [-4.337, -4.146, 9.283], [-4.38, -8.609, 9.848], [-8.564, -8.756, 10.209], [-5.452, -6.462, 11.129], [-4.122, -2.174, 11.208], [-6.984, -10.862, 11.257], [-8.916, -1.83, 11.623], [-11.815, -10.603, 11.718], [-10.437, -6.171, 11.781], [-8.027, -8.421, 12.747], [-5.352, -9.02, 12.852], [-3.952, -4.644, 12.872], [-2.513, -0.391, 12.862], [-6.589, -4.014, 13.107], [-9.47, -12.673, 13.111], [-10.509, -8.778, 13.434], [-9.112, -4.386, 13.458], [-7.67, -0.106, 13.472], [-6.353, -6.466, 13.887], [-3.76, -7.066, 13.925], [-4.978, -2.122, 13.98], [-7.856, -10.762, 13.994], [-5.274, -11.402, 13.967], [-2.41, -2.751, 14.007], [-9.003, -6.785, 14.454], [-7.575, -2.422, 14.642], [-10.477, -11.081, 14.628], [-3.849, -9.486, 15.013], [-2.401, -5.161, 15.023], [-0.989, -0.84, 15.015], [-6.396, -8.839, 15.166], [-4.935, -4.53, 15.206], [-3.513, -0.208, 15.199], [-7.524, -4.897, 15.736], [-8.945, -9.199, 15.765], [-6.075, -0.555, 15.794], [-3.501, -2.495, 16.28], [-4.924, -6.824, 16.236], [-6.382, -11.135, 16.26], [-10.934, -7.546, 16.205], [-12.406, -11.873, 16.24], [-9.522, -3.22, 16.249], [-6.088, -2.943, 16.903], [-7.512, -7.259, 16.881], [-8.958, -11.586, 16.918], [-3.423, -4.908, 17.46], [-4.853, -9.221, 17.447], [-1.994, -0.575, 17.461], [-9.436, -5.561, 17.482], [-10.877, -9.871, 17.484], [-8.013, -1.235, 17.511], [-6.055, -5.34, 18.025], [-7.493, -9.642, 18.025], [-4.627, -1.005, 18.043], [-9.455, -7.976, 18.556], [-10.905, -12.308, 18.554], [-8.034, -3.667, 18.573], [-3.366, -7.32, 18.648], [-4.824, -11.648, 18.648], [-1.955, -3.004, 18.662], [-4.566, -3.379, 19.268], [-5.997, -7.702, 19.257], [-7.434, -12.015, 19.267], [-1.943, -5.291, 19.758], [-3.372, -9.597, 19.75], [-0.52, -0.95, 19.773], [-9.408, -10.319, 19.766], [-6.55, -1.685, 19.762], [-7.981, -6.019, 19.769], [-4.534, -5.759, 20.379], [-5.95, -10.076, 20.368], [-3.092, -1.427, 20.377], [-10.504, -7.703, 20.992], [-11.966, -12.03, 20.947], [-9.102, -3.37, 21.003], [-7.858, -8.388, 21.018], [-9.316, -12.679, 20.958], [-6.448, -4.046, 20.974], [-4.495, -8.126, 21.567], [-5.98, -12.414, 21.577], [-3.099, -3.815, 21.53]]}}], "notes_on_the_results": {"notes": ["in cells 1 and 2 the two interfaces together are rich in the semiconductor's anions, as the search could choose among a face's endings and add atoms; a real contact with fewer to draw on could have another barrier", "the search could add or remove atoms at the chemical potentials given, as if from a reservoir, and the interface energy includes what that gained; had the two crystals been their only source, with pure elements left over, the same cells would give 2.01 J/m², or less if those elements reacted in turn", "the calculated gap is 0.2 to 0.4 eV narrower than the measured one"]}, "run_times": ["structure search with the learned potential PET-MAD, 2 runs (186 to 198 atoms): 955 to 1,003 s each on 16 vCPUs (AMD EPYC).", "r²SCAN relaxation in our DFT code (198 atoms): 257 s on 60 vCPUs (AMD EPYC).", "r²SCAN single point in our DFT code (198 atoms): 365 s on 60 vCPUs (AMD EPYC).", "r²SCAN relaxation in our DFT code (186 atoms): 489 s on 16 vCPUs (AMD EPYC).", "r²SCAN single point in our DFT code (186 atoms): 137 s on 60 vCPUs (AMD EPYC)."]}